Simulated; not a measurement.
{"material": "amorphous Ni₅₅Zr₂₆N₁₀W₉", "family": "amorphous metals", "design": {"base": "Ni", "second": "N", "second_percent": 10, "third": "W", "third_percent": 9, "fourth": "Zr", "fourth_percent": 26}, "nominal_atomic_percent": {"N": 10.0, "Ni": 55.0, "W": 9.0, "Zr": 26.0}, "method": "One cell of this glass, which learned potentials quenched from the melt and DFT then relaxed. One cell's values scatter about the glass's. Where there is nitrogen, springs keep its atoms from pairing while a cell is hot, so a real melt might lose that nitrogen as gas. So fast a quench leaves more disorder than a real glass has, and the composition may really crystallise or unmix. VASP then calculated the cells in r²SCAN at one k-point, without spin. A cell counts as relaxed if no force is over 0.15 eV/Å. A learned potential proposes how the ions follow a strain, and directions in which it slides are pinned. That can leave one cell's modulus a fifth too high. The moduli are Voigt's averages, an upper bound. Neighbours are counted within the mean of their solid-angle shells (but within 0.4 Å of the sum of their covalent radii for a pair with N), and their means are over the atoms. The mean bond length is over all those pairs. The check against measurements used each kind of bond's median instead, and not this mean. The formation energy is from the elements' crystals and molecules, whose runs had their own cutoff and k-meshes, with no correction.", "check_against_measurements": {"summary": "Against measurements on amorphous metals, this method's mean error, and its root-mean-square error in a change, were: density 3% high and 9% (31 cases); Young's modulus 9% low and 17% (58 cases, and 2 with no value). Over amorphous materials of all sorts, they were 1% high and 2% for 50 bond lengths, and 1% high and 13% for 53 coordination numbers. No formation energy or thermal conductivity was compared. Magnetisations were compared almost only for alloys rich in Fe, Co and Ni. The spins start parallel, so a dilute alloy can keep a moment here and really be no ferromagnet, as Co₄₅Y₅₅ did, with 0.12 T.", "properties": {"density": {"bar": "missed, with an error in a change of 9%, against a bar of 5.5% and 80% for predicting no change", "least_change_taken_as_resolved": "10%"}, "Young's modulus": {"bar": "missed, with an error in a change of 17% (20% among films), against a bar of 11% and 81% for predicting no change", "least_change_taken_as_resolved": "22%"}}}, "atoms_in_the_cell": {"N": 10, "Ni": 55, "W": 9, "Zr": 26}, "density_g_per_cm3": 9.01, "youngs_modulus_gpa": null, "mean_coordination": 11.18, "mean_bond_length_angstrom": 2.691, "formation_energy_ev_per_atom": -0.385, "bulk_modulus_gpa": null, "shear_modulus_gpa": null, "failures": [], "structure_from_the_learned_potential": {"cubic_cell_side_angstrom": 11.104, "positions_angstrom": {"N": [[3.304, 4.885, 1.027], [0.961, 7.622, 2.351], [9.417, 7.45, 10.274], [1.549, 1.467, 6.525], [0.719, 3.899, 8.344], [0.346, 5.471, 0.458], [8.53, 1.661, 7.618], [9.541, 9.717, 7.857], [4.426, 9.533, 2.993], [2.555, 2.725, 10.631]], "Ni": [[8.137, 2.739, 3.895], [8.004, 0.293, 0.458], [1.186, 11.014, 10.528], [6.596, 9.396, 7.021], [2.934, 5.21, 2.924], [6.142, 5.713, 4.973], [4.768, 4.774, 6.87], [8.168, 9.347, 2.124], [2.555, 4.902, 5.354], [4.715, 3.341, 1.702], [2.046, 7.283, 9.276], [8.339, 2.632, 10.759], [4.494, 4.116, 4.243], [7.61, 6.514, 2.131], [10.226, 0.962, 10.256], [3.949, 6.286, 8.531], [7.973, 0.408, 3.31], [6.373, 10.472, 4.84], [10.085, 4.204, 0.154], [1.188, 9.298, 1.318], [3.222, 10.985, 8.931], [4.523, 1.788, 8.712], [4.433, 8.988, 5.826], [4.053, 8.759, 1.322], [6.416, 8.094, 9.211], [1.643, 9.379, 8.178], [8.294, 9.08, 10.784], [6.442, 3.412, 5.639], [6.143, 5.664, 9.092], [9.826, 1.328, 4.767], [7.764, 7.399, 5.748], [8.973, 3.267, 6.242], [10.145, 10.646, 3.094], [8.946, 7.713, 3.629], [6.329, 8.264, 0.833], [9.741, 5.54, 7.065], [1.666, 3.349, 3.791], [0.128, 7.614, 7.572], [7.368, 5.232, 7.034], [6.589, 4.274, 0.051], [10.324, 7.243, 5.499], [3.2, 1.863, 2.949], [1.067, 0.684, 1.707], [4.042, 6.633, 4.709], [0.83, 9.23, 5.77], [5.957, 1.703, 10.709], [6.516, 4.378, 3.04], [4.156, 8.82, 8.22], [2.416, 4.619, 7.848], [10.143, 10.312, 0.813], [8.401, 4.831, 9.26], [4.507, 7.406, 10.491], [10.431, 3.518, 3.706], [8.558, 4.275, 1.851], [0.03, 8.663, 3.649]], "W": [[5.601, 1.878, 3.888], [5.629, 7.116, 6.967], [6.99, 2.359, 1.693], [7.662, 6.543, 10.806], [7.62, 1.171, 5.891], [5.198, 0.289, 6.872], [2.794, 9.217, 10.47], [3.981, 11.033, 4.244], [2.619, 10.789, 6.527]], "Zr": [[0.645, 5.918, 3.818], [3.397, 1.081, 0.453], [1.746, 2.018, 8.842], [10.738, 0.338, 7.191], [8.142, 11.033, 8.838], [2.675, 8.441, 3.592], [6.121, 8.18, 3.809], [8.624, 7.67, 8.121], [2.077, 6.669, 0.766], [4.068, 4.172, 10.169], [1.088, 0.644, 4.286], [9.885, 1.806, 1.803], [2.413, 7.17, 6.635], [3.524, 2.503, 6.069], [5.921, 10.736, 1.976], [10.153, 7.336, 1.264], [9.075, 9.636, 5.429], [5.506, 10.282, 10.006], [9.895, 2.933, 8.756], [8.638, 5.245, 4.497], [5.088, 6.028, 1.63], [6.701, 2.985, 8.292], [0.071, 5.715, 9.378], [0.493, 3.45, 6.177], [1.481, 3.611, 1.121], [10.763, 9.158, 9.697]]}}, "structure_relaxed_by_dft": {"cubic_cell_side_angstrom": 11.087, "positions_angstrom": {"N": [[3.2, 4.966, 1.013], [0.966, 7.405, 2.286], [9.422, 7.589, 10.212], [1.515, 1.55, 6.485], [0.77, 3.816, 8.495], [0.38, 5.489, 0.167], [8.575, 1.632, 7.491], [9.601, 9.67, 7.765], [4.823, 9.298, 3.665], [2.45, 2.65, 10.792]], "Ni": [[8.075, 2.536, 3.809], [7.824, 0.353, 0.283], [0.825, 0.191, 0.426], [6.538, 9.319, 6.981], [2.962, 5.493, 2.879], [6.023, 5.461, 5.129], [4.739, 4.671, 7.163], [8.198, 8.874, 2.261], [2.488, 5.031, 5.461], [4.663, 3.472, 1.669], [1.972, 7.799, 9.21], [8.318, 2.685, 10.731], [4.382, 4.086, 4.091], [7.641, 6.322, 1.963], [10.105, 0.902, 10.254], [3.781, 6.416, 8.667], [8.205, 0.127, 3.129], [6.402, 10.296, 4.664], [9.928, 4.412, 0.013], [0.835, 9.113, 1.326], [3.66, 0.201, 8.942], [4.336, 2.275, 8.29], [4.351, 8.914, 5.614], [4.003, 9.161, 1.421], [6.311, 7.995, 9.178], [1.709, 9.981, 8.435], [8.172, 9.089, 10.733], [6.289, 3.192, 5.679], [6.021, 5.604, 9.153], [9.809, 1.116, 4.642], [7.739, 7.206, 5.82], [9.071, 3.013, 6.147], [10.75, 10.592, 3.091], [9.027, 7.226, 3.719], [6.249, 8.185, 0.742], [9.544, 5.356, 7.078], [1.76, 3.601, 3.809], [0.112, 8.583, 7.389], [7.236, 5.123, 7.09], [6.566, 4.301, 0.091], [10.403, 7.089, 5.735], [3.269, 2.067, 3.026], [2.218, 10.813, 2.3], [4.027, 6.556, 4.791], [1.001, 9.562, 5.321], [5.92, 1.695, 10.452], [6.472, 4.423, 2.962], [4.107, 9.016, 8.028], [2.507, 4.432, 7.953], [9.738, 10.274, 1.03], [8.326, 4.79, 9.193], [4.207, 7.871, 10.449], [10.434, 3.344, 3.751], [8.61, 4.092, 1.89], [11.022, 8.366, 3.611]], "W": [[5.62, 1.764, 3.796], [5.528, 7.05, 6.987], [6.851, 2.287, 1.588], [7.729, 6.52, 10.673], [7.619, 0.988, 5.759], [5.216, 0.314, 6.669], [2.626, 9.744, 10.664], [3.878, 10.986, 4.126], [2.703, 10.892, 6.534]], "Zr": [[0.5, 5.853, 3.89], [3.638, 1.179, 0.631], [1.662, 1.812, 9.05], [10.723, 0.374, 7.046], [8.128, 10.963, 8.621], [2.67, 8.289, 3.422], [6.259, 7.707, 3.785], [8.647, 7.713, 8.123], [2.068, 6.742, 0.537], [3.999, 4.095, 10.119], [1.153, 1.148, 4.241], [9.829, 1.706, 1.778], [2.312, 7.387, 6.655], [3.491, 2.616, 5.949], [6.096, 10.458, 2.076], [10.155, 7.089, 1.162], [9.093, 9.462, 5.311], [5.563, 10.211, 10.029], [9.875, 2.914, 8.761], [8.491, 4.99, 4.542], [5.064, 6.09, 1.295], [6.711, 2.919, 8.259], [0.179, 5.806, 9.085], [0.516, 3.563, 6.331], [1.396, 3.724, 1.109], [10.713, 9.372, 9.873]]}}, "notes_on_the_results": {"why_null": "Values of youngs_modulus_gpa, bulk_modulus_gpa and shear_modulus_gpa that aren't known to be sound are left out."}, "run_times": ["melt and quench on the learned potential PET-MAD-S 1.6, 6 runs (100 atoms): 5,855 to 8,616 s each on 4 vCPUs (AMD EPYC, Intel Xeon).", "r²SCAN relaxation in VASP, 6 runs (100 atoms): 1,794 to 5,336 s each on 16 vCPUs (AMD EPYC, Intel Xeon).", "r²SCAN elastic constants in VASP, 6 runs (100 atoms): 2,021 to 3,223 s each on 16 vCPUs (AMD EPYC, Intel Xeon)."]}